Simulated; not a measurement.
{"formula": "GdB3O6", "space_group": "C2/c", "property": "band gap", "method": {"name": "HSE06, without phonons or spin–orbit coupling", "program": "dft"}, "notes": ["The least direct gap is taken within one spin.", "HSE06's band edges were sought on its k-mesh, at points where the ground state's bands lie at or near their edges, and where its own levels pointed to a narrower gap. So a place that symmetry doesn't fix is usually taken from those bands, and is only rough.", "HSE06 with spin–orbit coupling isn't set up here for magnets.", "Coordinates of k are in the reciprocal axes of the conventional cell.", "The remaining notes are on the crystal's structure and ground state.", "r²SCAN can choose the wrong magnetic order, or give one to a crystal that really has none."], "caution": "The crystal's structure or ground state is in some doubt; see the notes after the results.", "structure": {"cell": {"a": 9.686, "b": 8.031, "c": 6.251, "beta": 126.31}, "sites": [["Gd", "4e", 0, 0.2021, 0.25], ["B", "4e", 0, 0.7794, 0.25], ["B", "8f", 0.2255, 0.4354, 0.0879], ["O", "8f", 0.1014, 0.3136, -0.0048], ["O", "8f", 0.1048, 0.1106, 0.7079], ["O", "8f", 0.2009, 0.408, 0.5046]], "relaxed_in": "r²SCAN", "starting_structure": "a measured one from the Crystallography Open Database"}, "values": {"band_gap_eV": 7.27, "gap_type": "indirect", "valence_top_at": "zone-boundary point k = (0, 1, 0)", "conduction_bottom_at": "zone-boundary point k = (0.5, 0.5, 0)", "least_direct_gap_eV": 7.53, "least_direct_gap_at": "near k = (0, 0.67, 0)", "band_gap_with_spin_orbit_eV": null}, "ground_state": {"method": "r²SCAN", "program": "dft", "energy_above_hull_meV_per_atom": 2, "band_gap_eV": 4.48, "magnetic_order": "ferromagnetic", "kind_of_order_is_decided_in_this_method": false}, "notes_on_the_results": {"notes": ["Both edges belong to the majority spin.", "The remaining notes are on the crystal's structure and ground state.", "The magnetic order is undecided, since the lowest states are too close to rank with confidence.", "The gap depends on the order: in r²SCAN and on the same k-points, another state, with opposed spins and no net moment, has a gap that is 0.08 eV wider."], "on_the_method": {"known_error": "In our tests on 19 crystals other than halides to which it gave over 6 eV, HSE06 missed the measured gap, mostly an edge of absorption, by 0.65 eV on average, and was usually too narrow."}}, "run_times": {"this_property": ["HSE06 single point with band energies (20 atoms, 3×3×3 k-mesh, bands at 7 k-points, spin-polarised): 32 s on 16 vCPUs (AMD EPYC)."]}}